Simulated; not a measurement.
{"formula": "Cs2AgAuCl6", "space_group": "I4/mmm", "property": "electronic permittivity and Born charges", "method": {"name": "HSE06 perturbation theory, with the ions held, on the structure from r²SCAN+rVV10", "program": "dft", "known_error": "In our tests of HSE06 on 19 crystals without moments, the electronic permittivity was typically 2% from the measured one, and at worst 35% too low."}, "notes": ["The indices and the reflectance, at normal incidence, hold well below the gap and above the vibrations, and the polarisability is by Clausius and Mossotti's relation. A single permittivity is a mean over directions, and the single index and the reflectance follow from the mean electronic permittivity. The principal indices are listed lowest first, and the birefringence is their spread.", "Tensors have x along a and y in the plane of a and b, and a Born tensor is that of the atom at its site's listed position, with a row for each direction of the field. An element's sites are numbered in the structure's order.", "The structure's stability wasn't tested in HSE06.", "The values leave out spin–orbit coupling.", "The remaining notes are on the crystal's structure and ground state.", "r²SCAN+rVV10 puts Cu's and Ag's filled d levels too high, so such a compound's gap is typically 1 to 2 eV too narrow, and can close."], "caution": "Some of these results are doubtful; see the notes after them.", "structure": {"cell": {"a": 7.199, "c": 10.977}, "sites": [["Cs", "4d", 0, 0.5, 0.25], ["Ag", "2a", 0, 0, 0], ["Au", "2b", 0, 0, 0.5], ["Cl", "4e", 0, 0, 0.2188], ["Cl", "8h", 0.2698, 0.2698, 0]], "relaxed_in": "r²SCAN+rVV10", "starting_structure": "a measured one from the Crystallography Open Database"}, "values": {"electronic_permittivity": 5.93, "refractive_index": 2.44, "principal_refractive_indices": [1.838, 2.684, 2.684], "birefringence": 0.846, "reflectance_below_the_gap": 0.175, "electronic_polarisability_Å3_per_formula_unit": 42.2, "electronic_permittivity_tensor": [[7.21, 0, 0], [0, 7.21, 0], [0, 0, 3.38]], "born_charges_e": [{"site": "Cs", "mean": 1.36, "tensor": [[1.39, 0, 0], [0, 1.39, 0], [0, 0, 1.31]]}, {"site": "Ag", "mean": 0.59, "tensor": [[0.13, 0, 0], [0, 0.13, 0], [0, 0, 1.53]]}, {"site": "Au", "mean": 2.17, "tensor": [[2.69, 0, 0], [0, 2.69, 0], [0, 0, 1.11]]}, {"site": "Cl1", "mean": -1.39, "tensor": [[-1.28, 0, 0], [0, -1.28, 0], [0, 0, -1.62]]}, {"site": "Cl2", "mean": -0.68, "tensor": [[-0.76, -0.64, 0], [-0.64, -0.76, 0], [0, 0, -0.51]]}]}, "ground_state": {"method": "r²SCAN+rVV10", "program": "dft", "energy_above_hull_meV_per_atom": 0, "magnetic_order": "none"}, "notes_on_the_results": {"notes": ["Where the gap without exact exchange is narrow or closed, as it is here, HSE06's electronic permittivity can be far off.", "The remaining notes are on the crystal's structure and ground state.", "Its volume ends 5% smaller than in the measured structure from which it began, which is beyond the usual error.", "Learned potentials relaxed some other structures of this formula and put them higher, and DFT didn't calculate them, so one may still be lower."]}, "run_times": {"this_property": ["HSE06 single point (10 atoms, 3×3×3 k-mesh): 11 s on 16 vCPUs (AMD EPYC).", "HSE06 DFPT permittivity and Born charges with their ground state (10 atoms, 3×3×3 k-mesh, 8×8×8 k-mesh for the field's response in a reduced basis, 10×10×10 k-mesh for the sum of the electric susceptibility, 2×2×2 k-mesh for the exact exchange in that response): 9.7 min on 32 vCPUs (AMD EPYC).", "Together these used 5.2 vCPU-hours."]}}